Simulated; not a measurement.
{"formula": "Rb3Nb(O2)4", "space_group": "I-42m", "property": "infrared spectrum", "method": {"name": "r²SCAN, from the harmonic vibrations at Γ and the Born charges", "program": "dft", "known_error": "In our tests of r²SCAN on 200 measured infrared and Raman lines of 41 crystals, half of the frequencies were within 1.6% and nine in ten within 7%, soft ones worst, but no intensity was compared with a measurement."}, "notes": ["By symmetry, the optical modes are 4A1 + 3B1, seen in Raman spectra alone; 6B2 + 9E, seen in both Raman and infrared spectra; and 2A2, seen in neither.", "Only a few kinds of bond are examined in naming a mode's motion, so it may also stretch others.", "The lines are at their harmonic, transverse frequencies. Stability away from Γ wasn't calculated. Intensities are areas, averaged over directions and for a mole of the formula as it's written. A relative one has the largest as 100, and is null where symmetry forbids the line. Brackets give the direction of the field that is absorbed. Only the main shares of the kinetic energy are given.", "The remaining notes are on the crystal's structure and ground state.", "In a wide-gap oxide of Ti, V, Nb, Ta, Mo or W, the gap in r²SCAN is typically 0 to 15% below the measured edge of absorption, by our tests."], "values": {"infrared_active_lines": 15, "strongest_line_cm-1": 533, "its_intensity_km_per_mol": 851, "total_intensity_km_per_mol": 2581, "highest_polar_longitudinal_frequency_cm-1": 893, "lines": [{"frequency_cm-1": 42, "symmetry": "B2 (∥ c)", "relative_intensity": 5, "raman_active": true, "kinetic_energy": "Rb 74%, O 16%"}, {"frequency_cm-1": 65, "symmetry": "B1", "relative_intensity": null, "raman_active": true, "kinetic_energy": "Rb 100%"}, {"frequency_cm-1": 66, "symmetry": "E (⊥ c)", "relative_intensity": 0, "raman_active": true, "kinetic_energy": "Rb 67%, O 32%"}, {"frequency_cm-1": 87, "symmetry": "E (⊥ c)", "relative_intensity": 5, "raman_active": true, "kinetic_energy": "Rb 89%"}, {"frequency_cm-1": 100, "symmetry": "A2", "relative_intensity": null, "raman_active": false, "kinetic_energy": "O 100%", "motion": "shifts O₂ groups"}, {"frequency_cm-1": 105, "symmetry": "B2 (∥ c)", "relative_intensity": 10, "raman_active": true, "kinetic_energy": "Rb 72%, O 17%"}, {"frequency_cm-1": 117, "symmetry": "E (⊥ c)", "relative_intensity": 25, "raman_active": true, "kinetic_energy": "Rb 58%, O 29%"}, {"frequency_cm-1": 141, "symmetry": "E (⊥ c)", "relative_intensity": 3, "raman_active": true, "kinetic_energy": "O 73%, Rb 26%", "motion": "shifts O₂ groups"}, {"frequency_cm-1": 203, "symmetry": "A1", "relative_intensity": null, "raman_active": true, "kinetic_energy": "O 100%", "motion": "shifts O₂ groups"}, {"frequency_cm-1": 207, "symmetry": "E (⊥ c)", "relative_intensity": 4, "raman_active": true, "kinetic_energy": "O 78%, Nb 19%"}, {"frequency_cm-1": 248, "symmetry": "A2", "relative_intensity": null, "raman_active": false, "kinetic_energy": "O 100%", "motion": "turns O₂ groups"}, {"frequency_cm-1": 259, "symmetry": "B2 (∥ c)", "relative_intensity": 4, "raman_active": true, "kinetic_energy": "O 74%, Nb 26%"}, {"frequency_cm-1": 263, "symmetry": "B1", "relative_intensity": null, "raman_active": true, "kinetic_energy": "O 100%", "motion": "shifts O₂ groups"}, {"frequency_cm-1": 291, "symmetry": "E (⊥ c)", "relative_intensity": 9, "raman_active": true, "kinetic_energy": "O 93%"}, {"frequency_cm-1": 310, "symmetry": "B1", "relative_intensity": null, "raman_active": true, "kinetic_energy": "O 100%", "motion": "turns O₂ groups"}, {"frequency_cm-1": 405, "symmetry": "E (⊥ c)", "relative_intensity": 52, "raman_active": true, "kinetic_energy": "O 91%", "motion": "turns O₂ groups"}, {"frequency_cm-1": 444, "symmetry": "B2 (∥ c)", "relative_intensity": 2, "raman_active": true, "kinetic_energy": "O 99%", "motion": "shifts O₂ groups"}, {"frequency_cm-1": 512, "symmetry": "A1", "relative_intensity": null, "raman_active": true, "kinetic_energy": "O 100%", "motion": "stretches Nb–O"}, {"frequency_cm-1": 533, "symmetry": "E (⊥ c)", "relative_intensity": 100, "raman_active": true, "kinetic_energy": "O 72%, Nb 28%", "motion": "stretches Nb–O"}, {"frequency_cm-1": 547, "symmetry": "A1", "relative_intensity": null, "raman_active": true, "kinetic_energy": "O 100%", "motion": "shifts O₂ groups"}, {"frequency_cm-1": 582, "symmetry": "B2 (∥ c)", "relative_intensity": 48, "raman_active": true, "kinetic_energy": "O 67%, Nb 33%", "motion": "stretches Nb–O"}, {"frequency_cm-1": 884, "symmetry": "E (⊥ c)", "relative_intensity": 27, "raman_active": true, "kinetic_energy": "O 99%", "motion": "stretches O–O"}, {"frequency_cm-1": 889, "symmetry": "B2 (∥ c)", "relative_intensity": 10, "raman_active": true, "kinetic_energy": "O 100%", "motion": "stretches O–O"}, {"frequency_cm-1": 910, "symmetry": "A1", "relative_intensity": null, "raman_active": true, "kinetic_energy": "O 100%", "motion": "stretches O–O"}]}, "structure": {"cell": {"a": 7.1, "c": 7.961}, "sites": [["Rb", "2a", 0, 0, 0], ["Rb", "4d", 0, 0.5, 0.25], ["Nb", "2b", 0, 0, 0.5], ["O", "8i", 0.1353, 0.1353, 0.3149], ["O", "8i", 0.2045, 0.2045, 0.4795]], "relaxed_in": "r²SCAN", "starting_structure": "a calculated one from the Materials Project"}, "measured": ["The measured highest Raman-active phonon that isn't an LO mode is 838 cm⁻¹, by Raman scattering, on a powder (Haeuseler et al., Zeitschrift für Naturforschung, 1997).", "A measured frequency includes anharmonicity, which a harmonic one leaves out, and a mode that the measurement doesn't see can lie higher."], "ground_state": {"method": "r²SCAN", "program": "dft", "energy_above_hull_meV_per_atom": 79, "magnetic_order": "none"}, "notes_on_the_results": {"notes": ["The Born charges, as means over directions and each element's atoms, are 1.32 for Rb, 3.95 for Nb and −0.99 for O. A line's dipole needn't follow from the mean Born charges, since their principal values run from −1.86 to −0.43 for O."]}, "run_times": {"this_property": ["r²SCAN DFPT Γ-point phonons, permittivity and Born charges with their ground state (12 atoms, 75 k-points, further k-points of its own for the field's response): 20 s on 16 vCPUs (AMD EPYC)."]}}